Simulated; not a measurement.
{"step": "Ir(CH2CHCH2)2* + O* → Ir(CH2CHCH2)* + CH2CH(CH2)O*", "face": "Ir(111)", "about": "Part of a network of reactions for the thermal atomic layer deposition of Ir on itself. The slab was cut from the crystal at rev-vdW-DF2's lattice (a = 3.859 Å), and is 11.1 Å thick, with its lowest 67% of atoms held. In rev-vdW-DF2's tests of this slab with Cl, CO and an adatom, a finer k-mesh than the energies' moved an energy of adsorption by up to 0.02 eV (1.0%), a wider cell (where the site was the same) by 0.05 eV (2.3%), and more held layers by 0.06 eV (2.9%), where the percentages are of those energies' mean size.", "method": "Plane-wave PAW DFT in our DFT code. rev-vdW-DF2 made the structures and vibrations, from starts that learned potentials proposed, and r²SCAN+rVV10, optB88-vdW and RPBE are single points on those structures. optB88-vdW is close kin to rev-vdW-DF2, so their agreement shows little, and RPBE has no dispersion, so it binds large fragments too weakly. A star marks what is adsorbed. Each fragment is alone in its cell on a clean face, where a film that grows is crowded and rough. Energies are electronic, with no zero-point energy unless they say so. The slab is Ir96, with its lowest 64 atoms held, in a cell of 1.03 nm² by 30 Å, with a dipole correction. Its k-mesh is 2×2 shifted for structures and 3×3 shifted for energies, which are extrapolated from a Gaussian smearing of 0.2 eV. Each energy had a search for lower electronic states. rev-vdW-DF2's also tested for a magnet, and the other methods have spin only where it found one. Wavenumbers are with the slab held still, so by the reduced mass the stretch of a bond to one of its atoms is too low, by up to about half where that atom is much the lighter. Reactants and products are each at their lowest found, and apart, from runs that aren't among those timed here. Atoms count as bonded within 1.22 times the sum of their covalent radii plus 0.1 Å, and hollows of different stacking aren't told apart.", "search": "The learned potential PET-MAD began 64 scans, and refined the lowest. Another learned potential climbed from 32 copies of the lowest tops. A second search began from a low pose of Ir(CH2CHCH2)2* that DFT had relaxed. DFT tried 2 of the lowest paths, and a lower one may exist. Moves between sites and conformers are taken to be faster than the step. One calculator jumped between all these structures, which is the likely cause of any warning on its trajectory's energy.", "known_errors": ["Against 15 barriers of small molecules on Ru, Rh, Ir and NiAl, derived from measurements (three are those of functionals that match molecular beams, one of them RPBE), the mean absolute error was 0.41 eV (46% of the mean size) in rev-vdW-DF2, 0.50 (55%) in r²SCAN+rVV10, 0.35 (39%) in optB88-vdW and 0.16 (18%) in RPBE. On average rev-vdW-DF2 put the 7 from the gas 0.56 eV (77%) too low, the 5 splittings on the surface 0.29 eV (31%) too low and the 3 recombinations 0.28 eV (22%) too high. In rev-vdW-DF2, 29 differences between them of over 0.2 eV (0.87 on average) were 58% off, and 86% had the right sign. So rev-vdW-DF2 missed our pass mark (0.2 eV and 25%, with differences under 50% off and 85% right in sign). RPBE met it. Trends between faces are barely tested. No measured case had a halogen, a precursor or a large ligand, or was on Mo or a silicide.", "In all 26 whole reactions that were checked against tabulated enthalpies (of metal halides, carbonyls and RuO₄), all four methods put the way from the gaseous precursor to the film too far uphill, by a mean 1.6 to 1.9 eV a molecule (47% to 57% of the mean size). Their spread doesn't show this error, and how it's shared among the steps is unknown.", "A random 162 steps were searched again on PET-MAD alone, about three times as hard and from another seed. In rev-vdW-DF2 its top was over 0.1 eV lower (about 14% of a typical barrier) in 24, and that much higher in 11. Only 10 of the lower ones were converged saddles that lead to the products, and those were at most 0.5 eV lower.", "As a test of the program alone, VASP made r²SCAN+rVV10 single points on the same structures for 1099 steps of smaller fragments without spin. Its barriers differed from our DFT code's by a mean 0.004 eV (0.6% of their mean size), and by at most 0.03."], "outcome": "The top is a saddle that was converged on DFT's forces, with a negative curvature along its mode. DFT relaxations from its two sides gave the structures before and after it. Those could stop at 0.05 eV/Å, so either may be a shelf and no true minimum. It's the highest point of a path of several stages, not all of which DFT followed.", "reaction_energy_eV": {"rev-vdW-DF2": 0.23, "r²SCAN+rVV10": 0.29, "optB88-vdW": 0.21, "RPBE": -0.11, "range": "0.40 eV, 190% of their mean size (0.08 eV without RPBE)", "signs": "differ, but only by RPBE's"}, "in_rev-vdW-DF2": {"apart": {"Ir(CH2CHCH2)2*": "Ir to 3 Ir; C to 1 Ir (×3)", "O*": "O to 3 Ir", "Ir(CH2CHCH2)*": "Ir to 3 Ir", "CH2CH(CH2)O*": "C to 1 Ir (×2); O to 1 Ir"}, "along_the_path": {"before": {"eV_against_the_top_on_the_structures_mesh": -0.75, "parting_Ir1–C2_Å": 2.11, "forming_C5–O18_Å": 3.04, "bonded": "Ir to 3 Ir; C to 1 Ir (×2); O to 3 Ir"}, "top": {"eV_against_the_top_on_the_structures_mesh": 0.0, "parting_Ir1–C2_Å": 2.17, "forming_C5–O18_Å": 2.02, "bonded": "Ir to 3 Ir; C to 1 Ir; O to 2 Ir"}, "after": {"eV_against_the_top_on_the_structures_mesh": -0.63, "parting_Ir1–C2_Å": 2.12, "forming_C5–O18_Å": 1.45, "bonded": "Ir to 3 Ir; C to 1 Ir; O to 2 Ir"}}, "at_the_top": {"bonds_to_the_slab_Å": {"Ir1–Ir(s)": [2.57, 2.59, 2.7], "C7–Ir(s)": [2.19], "O18–Ir(s)": [2.01, 2.08]}, "own_bonds_Å": {"Ir1–C2": 2.17, "C2–C5": 1.46, "C5–C7": 1.46, "Ir1–C10": 2.17, "Ir1–C13": 2.15, "C10–C13": 1.43, "Ir1–C15": 2.19, "C13–C15": 1.42}, "bader_charge_e": -0.41, "bader_charges_e": {"Ir1": 0.35, "C2": -0.11, "C5": 0.09, "C7": -0.12, "C10": -0.09, "C13": -0.07, "C15": -0.09, "O18": -0.76}, "work_function_eV": {"clean": 5.75, "with_it": 4.49}, "d_band_centre_of_the_bonded_atoms_when_clean_eV": -2.13, "largest_move_of_a_slab_atom_Å": 0.12, "wavenumbers_cm-1": "408i 50 70 86 102 106 126 130 166 231 291 338 350 373 388 415 448 456 547 557 655 724 772 796 899 901 913 936 941 962 986 1004 1038 1048 1133 1163 1194 1202 1331 1371 1405 1418 1449 1458 2944 2951 3005 3010 3013 3016 3019 3054 3099 3104", "structure_Å": "Ir1 0.00 0.00 2.10; C2 -1.28 -1.16 3.43; H3 -0.62 -2.03 3.57; H4 -1.36 -0.57 4.35; C5 -2.58 -1.56 2.92; H6 -3.46 -1.10 3.38; C7 -2.79 -2.87 2.30; H8 -1.96 -3.55 2.54; H9 -3.75 -3.30 2.59; C10 0.21 1.62 3.53; H11 -0.39 1.36 4.41; H12 0.04 2.62 3.12; C13 1.47 0.99 3.32; H14 2.26 1.48 2.73; C15 1.53 -0.40 3.61; H16 1.04 -0.78 4.51; H17 2.38 -0.98 3.25; O18 -2.94 -0.18 1.49; Ir(s) -1.48 -0.65 0.08; Ir(s) 1.33 -0.68 0.01; Ir(s) -0.09 1.75 0.05; Ir(s) -2.83 -3.04 0.12; Ir(s) -4.24 -0.65 0.04"}}, "run_times": ["a search for a fragment's poses with the learned potential PET-MAD (113 atoms): 916 s on 16 vCPUs (AMD EPYC).", "a search for a step's saddles with the learned potential PET-MAD, 2 runs (114 atoms): 7,933 to 7,943 s each on 16 vCPUs (AMD EPYC, Intel Xeon).", "rev-vdW-DF2 search for a saddle and its ends in our DFT code, with the learned potential PET-MAD choosing the steps, 2 runs (114 atoms): 1,219 to 6,765 s each on 16 vCPUs (AMD EPYC).", "rev-vdW-DF2 relaxation of a slab in our DFT code (96 atoms): 58 s on 16 vCPUs (AMD EPYC).", "rev-vdW-DF2 single point on a slab in our DFT code, with a search for lower electronic states, 3 runs (96 to 114 atoms): 37 to 698 s each on 16 vCPUs (AMD EPYC).", "r²SCAN+rVV10 single point on a slab in our DFT code, with a search for lower electronic states, 2 runs (96 to 114 atoms): 276 to 1,022 s each on 16 vCPUs (AMD EPYC, Intel Xeon).", "optB88-vdW single point on a slab in our DFT code, with a search for lower electronic states, 2 runs (96 to 114 atoms): 70 to 105 s each on 16 vCPUs (AMD EPYC).", "RPBE single point on a slab in our DFT code, with a search for lower electronic states, 2 runs (96 to 114 atoms): 52 to 98 s each on 16 vCPUs (AMD EPYC).", "searches for saddles and their ends with a learned potential, and not DFT (114 atoms): 30 s on one shared H100.", "rev-vdW-DF2 force constants of an adsorbate by finite differences in our DFT code, 3 runs (114 atoms): 877 to 1,238 s each on 16 vCPUs (AMD EPYC)."]}